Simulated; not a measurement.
{"formula": "Sc3CrRu4", "space_group": "P4/mmm", "property": "relaxed structure and formation energy", "method": {"name": "r²SCAN", "program": "dft", "known_error": "On magnetic metals in our tests, it missed measured formation enthalpies by 0.08 eV per atom and volumes by 2% on average. Its competing phases and elements may have used any of our builds. Put on one zero, their energies agreed within 0.13 meV per atom in nine of ten, but about one magnetic run in fifty ended in another state."}, "notes": ["A learned potential took the relaxation's first steps, and DFT finished it. No distortion of lower symmetry was looked for, except any that an order of spins or orbitals brings, so the crystal may be unstable against one.", "The hull is built from a list of measured and predicted phases of these elements, in the same method. Most of those were relaxed by a learned potential and then loosely by DFT, which in a few left the potential's cell as it was.", "In our tests the cohesive energies of 22 transition metals missed by 0.4 eV per atom on average, and a compound carries its elements' errors in proportion.", "The states at the Fermi level are averaged over about 0.1 eV.", "A label such as Sc1 counts that element's sites, in the structure's order.", "Our list of phases has no other structure of this formula, so none was compared.", "r²SCAN puts the magnetic metals Cr, Fe and Co too low in energy beside many of their compounds, so one that has been made can seem unstable, most of all where that element is among its competing phases. In our tests, the formation energies of CoSb, Co₂P, Zr₂Co, HfCo₂, FeGe, FeSi and Cr₃Si lay about 0.1 to 0.2 eV per atom above measured ones, but those of Pt's alloys with Cr or Fe (CrPt₃, FePt, FePt₃ and Fe₃Pt) lay about as far below.", "r²SCAN can give a metal moments that are too large, or that the real one lacks, and can choose the wrong order."], "structure": {"cell": {"a": 3.13, "c": 12.621}, "sites": [["Sc", "1a", 0, 0, 0], ["Sc", "2g", 0, 0, 0.2546], ["Cr", "1b", 0, 0, 0.5], ["Ru", "2h", 0.5, 0.5, 0.1292], ["Ru", "2h", 0.5, 0.5, 0.3881]], "relaxed_in": "r²SCAN", "before_relaxation": {"source": "a calculated one from the Alexandria database", "space_group": "P4/mmm", "cell": {"a": 3.134, "c": 12.754}, "sites": [["Sc", "1a", 0, 0, 0], ["Sc", "2g", 0, 0, 0.2531], ["Cr", "1b", 0, 0, 0.5], ["Ru", "2h", 0.5, 0.5, 0.1295], ["Ru", "2h", 0.5, 0.5, 0.3897]]}}, "values": {"formation_energy_eV_per_atom": -0.385, "energy_above_hull_meV_per_atom": 46, "cohesive_energy_eV_per_atom": 5.48, "band_gap_eV": 0.0, "states_at_fermi_level_per_eV_per_atom": 0.65, "unenhanced_sommerfeld_coefficient_mJ_per_K2_per_mol_of_atoms": 1.54, "density_g_per_cm3": 7.94, "volume_Å3_per_atom": 15.45, "magnetic_order": "antiferromagnetic", "kind_of_order_is_decided_in_this_method": true, "net_moment_μB_per_formula_unit": 0.0, "dimensions_of_bonding": 3, "is_polar": false, "nearest_neighbours_Å": {"Cr–Ru": 2.63, "Sc–Ru": 2.72}, "neighbours": {"Sc1": "8 Ru at 2.75 Å and 6 Sc (4 at 3.13 and 2 at 3.21 Å)", "Sc2": "8 Ru (4 at 2.72 and 4 at 2.78 Å), 1 Cr at 3.10 Å and 5 Sc (4 at 3.13 and 1 at 3.21 Å)", "Cr": "8 Ru at 2.63 Å and 2 Sc at 3.10 Å", "Ru1": "8 Sc (4 at 2.72 and 4 at 2.75 Å) and 4 Ru at 3.13 Å", "Ru2": "4 Cr at 2.63 Å, 4 Sc at 2.78 Å and 5 Ru (1 at 2.82 and 4 at 3.13 Å)"}, "shortest_distances_of_other_pairs_Å": {"Cr–Cr": 3.13}, "lowest_mixture_of_other_formulas": [{"formula": "ScRu", "space_group": "Pm-3m", "share_of_atoms": 0.5, "formation_energy_eV_per_atom": -0.559, "structure_is_from": "the Materials Project"}, {"formula": "ScRu2", "space_group": "P6_3/mmc", "share_of_atoms": 0.375, "formation_energy_eV_per_atom": -0.404, "structure_is_from": "the Materials Project"}, {"formula": "Cr", "share_of_atoms": 0.125}], "energy_above_that_mixture_meV_per_atom": 46}, "notes_on_the_results": {"notes": ["The formation energy is relative to hcp Sc (ferromagnetic in r²SCAN, unlike the real metal; the moments lower that metal by about 40 meV per Sc atom), antiferromagnetic bcc Cr and hcp Ru."]}, "run_times": {"relaxation_and_ground_state": ["The learned potential PET-OMat, first guess at the structure, which DFT may not use (8 atoms): 6 s on 4 vCPUs (AMD EPYC).", "r²SCAN single point, 2 runs (8 atoms, spin-polarised): 19 s (72 k-points) and 29 s (256 k-points, light settings) on 4 vCPUs (AMD EPYC).", "r²SCAN relaxation, 2 runs (spin-polarised): 12 s (8 atoms, 288 k-points, 5 steps) and 25 s (16 atoms, 144 k-points, 4 steps) on 16 vCPUs (AMD EPYC).", "r²SCAN single point, 7 runs: from 9 s (8 atoms, 256 k-points, light settings) to 31 s (8 atoms, 726 k-points, spin-polarised) on 4 vCPUs (AMD EPYC), summing to 2.6 min.", "r²SCAN single point, 6 runs (spin-polarised): from 10 s (16 atoms, 128 k-points, light settings) to 36 s (32 atoms, 98 k-points, light settings) on 16 vCPUs (AMD EPYC), summing to 2.2 min.", "r²SCAN single point with band energies (16 atoms, 360 k-points, bands at 187 k-points, spin-polarised): 60 s on 16 vCPUs (AMD EPYC).", "Together these used 75 vCPU-minutes."]}}